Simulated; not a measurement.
{"formula": "AgZrF5", "space_group": "Immm", "property": "Seebeck coefficient against doping and temperature", "of": {"carriers": "electrons"}, "method": {"name": "Boltzmann equation at a constant relaxation time, on HSE06's bands with spin–orbit coupling, as our own script fitted them to its levels and r²SCAN's", "program": "The DFT code and BoltzTraP2 26.3.1", "known_error": "In our only tests with gaps over 1 eV in r²SCAN, on three oxides and TiCoSb, whose gaps reach 2.2 eV, it fell short of all 14 measured coefficients, typically by a third."}, "notes": ["BoltzTraP2 interpolated the bands from 180 k-points that symmetry leaves distinct, and misses further points near the edges by about 2 meV.", "Each mass is that of one parabolic band with as many electrons and the same conductivity or Seebeck coefficient.", "The values without an axis are for grains of all orientations side by side.", "While one sign of carrier conducts, the coefficient depends on how the relaxation time changes with energy, and not on its length. The second set of values has scattering in proportion to the density of states, which in doped crystals missed measurements by more, nearly always falling short, and sometimes had the wrong sign.", "Doping only moves the Fermi level in the static crystal's bands, which is crude at 10²¹ per cm³. Phonon drag and polarons are left out, and whether the crystal can be so doped or so heated isn't calculated.", "The remaining notes are on the crystal's structure and ground state.", "r²SCAN puts Cu's and Ag's filled d levels too high, so such a compound's gap is typically 1 to 2 eV too narrow, and can close."], "values": {"net_doping_per_cm3": [1e+18, 1e+19, 1e+20, 1e+21], "seebeck_coefficient_microvolt_per_K": {"300 K": [-443, -250, -88, -68], "600 K": [-557, -361, -190, -126], "900 K": [-676, -480, -297, -179]}, "seebeck_coefficient_with_scattering_by_density_of_states_microvolt_per_K": {"300 K": [-394, -205, -54, 95], "600 K": [-486, -290, -108, 41], "900 K": [-562, -364, -174, -12]}, "seebeck_coefficient_by_axis_microvolt_per_K": {"a": {"300 K": [-442, -249, -97, -111], "600 K": [-596, -402, -243, -178], "900 K": [-744, -548, -364, -224]}, "b": {"300 K": [-443, -249, -80, -7], "600 K": [-532, -335, -152, -42], "900 K": [-615, -418, -229, -96]}, "c": {"300 K": [-443, -250, -86, -6], "600 K": [-537, -341, -159, -40], "900 K": [-618, -420, -231, -87]}}, "conductivity_over_relaxation_time_1e18_per_ohm_m_s": {"300 K": [0.041, 0.41, 4.0, 16], "600 K": [0.034, 0.33, 3.0, 15], "900 K": [0.022, 0.22, 2.0, 14]}, "conductivity_over_relaxation_time_by_axis_1e18_per_ohm_m_s": {"a": {"300 K": [0.04, 0.4, 3.9, 29], "600 K": [0.036, 0.36, 3.4, 28], "900 K": [0.031, 0.31, 3.0, 27]}, "b": {"300 K": [0.04, 0.4, 3.8, 8.5], "600 K": [0.03, 0.3, 2.5, 7.6], "900 K": [0.016, 0.16, 1.4, 6.3]}, "c": {"300 K": [0.044, 0.44, 4.3, 12], "600 K": [0.035, 0.34, 2.9, 9.7], "900 K": [0.019, 0.19, 1.6, 7.7]}}, "fermi_level_above_the_conduction_band_bottom_eV": {"300 K": [-0.07, 0.0, 0.11, 0.28], "600 K": [-0.2, -0.08, 0.06, 0.24], "900 K": [-0.39, -0.21, -0.02, 0.19]}, "conductivity_mass_in_electron_masses": {"300 K": [0.68, 0.69, 0.71, 1.7], "600 K": [0.83, 0.84, 0.95, 1.9], "900 K": [1.3, 1.3, 1.4, 2.1]}, "seebeck_mass_in_electron_masses": {"300 K": [0.68, 0.68, 0.67, 2.3], "600 K": [0.82, 0.83, 0.94, 2.4], "900 K": [1.4, 1.4, 1.5, 2.7]}, "highest_power_factor_over_relaxation_time_1e10_W_per_m_K2_s": {"300 K": 7.6, "600 K": 24, "900 K": 44}, "doping_at_that_power_factor_per_cm3": {"300 K": 1e+21, "600 K": 1e+21, "900 K": 1e+21}, "seebeck_coefficient_at_that_power_factor_microvolt_per_K": {"300 K": -68, "600 K": -126, "900 K": -179}, "with_a_coefficient_of_at_least_100_microvolt_per_K": {"highest_power_factor_over_relaxation_time_1e10_W_per_m_K2_s": {"300 K": 3.4}, "doping_at_that_power_factor_per_cm3": {"300 K": 4e+19}, "seebeck_coefficient_at_that_power_factor_microvolt_per_K": {"300 K": -137}}, "gap_of_these_bands_eV": 4.89}, "structure": {"cell": {"a": 4.164, "b": 6.968, "c": 8.608}, "sites": [["Ag", "2a", 0, 0, 0], ["Zr", "2c", 0.5, 0.5, 0], ["F", "2d", 0.5, 0, 0.5], ["F", "4h", 0, 0.2859, 0.5], ["F", "4i", 0, 0, 0.2701]], "relaxed_in": "r²SCAN", "starting_structure": "a calculated one from the Alexandria database"}, "ground_state": {"method": "r²SCAN", "program": "dft", "energy_above_hull_meV_per_atom": 90, "magnetic_order": "none"}, "notes_on_the_results": {"notes": ["The bands are r²SCAN's, corrected by a fit to HSE06's own levels at 59 k-points. Near the edges the fit misses a point that is left out of it by about 1 meV, on average.", "The bands have a gap of 4.89 eV, against a gap of 3.38 eV in r²SCAN with spin–orbit coupling.", "Within 0.3 eV of their bottom, the conduction bands have minima at Γ (one valley) and at the zone-boundary point k = (0, 0.5, 0.5) (one valley, 0.26 eV higher). Here k is in the reciprocal axes of the conventional cell. Valleys with a barrier of under 15 meV between them count as one.", "The highest power factor is sought among the dopings of 10¹⁷ to 10²¹ per cm³ that give the coefficient the carriers' own sign, and leave the Fermi level within 0.5 eV of the gap. At 300, 600 and 900 K it is still rising at one of those limits. At 300 K its coefficient is under 100 μV/K in size, so the carriers' own conduction of heat would leave a poor thermoelectric.", "The remaining notes are on the crystal's structure and ground state.", "The crystal's relaxation began in space group C2/c with 14 atoms in the primitive cell, and ended within 0.03 Å of the higher symmetry of space group Immm."]}, "run_times": {"this_property": ["r²SCAN+SOC single point with band energies, 2 runs (7 atoms, 80 k-points): 9 s (bands at 71 k-points) and 14 s (bands at 145 k-points) on 16 vCPUs (AMD EPYC).", "r²SCAN+SOC single point with band energies, 2 runs (7 atoms, 80 k-points): 10 s (bands at 12 k-points) and 13 s (bands at 4 k-points) on 4 vCPUs.", "Gaussian-process model of a hybrid's correction to the bands, 3 runs: 1 to 2 s each on 4 vCPUs (AMD EPYC), summing to 4 s.", "HSE06+SOC single point with band energies, 2 runs (7 atoms, 45 k-points, light settings): 39 s (bands at 27 k-points) and 40 s (bands at 20 k-points) on 16 vCPUs (AMD EPYC).", "BoltzTraP2, band interpolation and Boltzmann transport (7 atoms, 7 bands, 180 irreducible k-points): 6 s on 4 vCPUs (AMD EPYC).", "BoltzTraP2, band interpolation and search for valleys (7 atoms, 7 bands, 180 irreducible k-points): 3 s on 4 vCPUs (AMD EPYC).", "Together these used 30 vCPU-minutes."]}}